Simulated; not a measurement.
{"formula": "NiSnO3", "space_group": "R3c", "property": "surface energy and band edges", "of": {"face": "(1 0 -1 1)", "terminations": ["O, with Sn at 0.42 Å, O at 0.87 Å and Ni at 1.30 Å beneath it as cut", "O, with Ni at 0.41 Å, O at 0.84 Å and Sn at 1.29 Å beneath it as cut"]}, "method": {"name": "r²SCAN+U (U = 2.4 eV on Ni) on a slab", "program": "dft"}, "notes": ["Those differ slightly, which adds to the error of any difference between the runs, and can by itself fail a check.", "The cut breaks 11.7 Ni–O (2.05 to 2.13 Å) and 11.7 Sn–O (2.03 to 2.13 Å) bonds per nm², for the two new faces together.", "The slab's two sides differ, so its energy and stress are their means, and any pair of numbers is in the order of the terminations.", "With a U, the d or f electrons at a face may have several states, and no other was sought.", "The slab is bare and stoichiometric. A learned potential (PET-OMat) chose its cut.", "The values leave out spin–orbit coupling.", "The remaining notes are on the crystal's structure and ground state.", "In our tests on oxides of divalent Mn or Ni, the gap in r²SCAN with a U was mostly too narrow, by up to 1.8 eV.", "r²SCAN+U can choose the wrong magnetic order, or give one to a crystal that really has none."], "caution": "Some of these results are doubtful; see the notes after them.", "values": {"mean_surface_energy_J_per_m2": null, "ionisation_energy_eV": null, "electron_affinity_eV": null}, "structure": {"cell": {"a": 5.221, "c": 14.012}, "sites": [["Ni", "6a", 0, 0, 0], ["Sn", "6a", 0, 0, 0.2048], ["O", "18b", 0.0332, 0.3647, 0.2691]], "relaxed_in": "r²SCAN+U (U = 2.4 eV on Ni)", "starting_structure": "a calculated one from the Alexandria database", "slab": {"atoms": 50, "thickness_A": 21.5, "surface_cell": {"a": 5.22, "b": 5.56, "gamma": 118.0}}}, "ground_state": {"method": "r²SCAN+U", "program": "dft", "energy_above_hull_meV_per_atom": 22, "magnetic_order": "antiferromagnetic"}, "notes_on_the_results": {"notes": ["As cut, the slab has an electric field inside, from a polar cut or from charge that passes between its sides, and it wasn't relaxed. Another termination of this face needn't have one. Such a field tilts a slab's levels, and makes its energy depend on its thickness. So its figures are unreliable, and none is given as a value.", "The remaining notes are on the crystal's structure and ground state.", "Learned potentials relaxed some other structures of this formula and put them higher, and DFT didn't calculate them, so one may still be lower."], "on_the_method": {"known_error": "None applies, since it gives no value."}}, "run_times": {"this_property": ["The learned potential PET-OMat, first guess at the structure, which DFT may not use (10 atoms): 12 s on 4 vCPUs (AMD EPYC).", "The learned potential PET-OMat, screening and relaxations of candidate slabs, 4 runs (at most 96 atoms): from 55 s (1 face) to 4.0 min (13 faces) on 16 vCPUs, summing to 7.4 min.", "r²SCAN+U relaxation in a fixed cell, 8 runs (spin-polarised, cell with vacuum): from 38 s (30 atoms, 16 k-points, 5 steps) to 16 min (100 atoms, 28 k-points, 6 steps) on 16 vCPUs (AMD EPYC), summing to 32 min.", "r²SCAN+U single point, 17 runs (spin-polarised): from 26 s (40 atoms, 6 k-points, cell with vacuum) to 9.4 min (60 atoms, 66 k-points, cell with vacuum) on 16 vCPUs (AMD EPYC), summing to 52 min.", "r²SCAN+U single point, 5 runs (spin-polarised): from 20 s (10 atoms, 96 k-points) to 66 s (20 atoms, 72 k-points) on 4 vCPUs (AMD EPYC), summing to 2.7 min.", "r²SCAN+U single point, 2 runs (100 atoms, 66 k-points, spin-polarised, cell with vacuum): 19 min each on 32 vCPUs (AMD EPYC).", "r²SCAN+U single point with band energies (60 atoms, 12 k-points, bands at 29 k-points, spin-polarised, cell with vacuum): 2.6 min on 16 vCPUs (AMD EPYC).", "r²SCAN+U single point with band energies (10 atoms, 4×4×4 k-mesh, bands at 1 k-point, spin-polarised): 12 s on 4 vCPUs (AMD EPYC).", "HSE06 single point with band energies (10 atoms, 4×4×4 k-mesh, bands at 1 k-point, spin-polarised): 40 s on 16 vCPUs (AMD EPYC).", "HSE06 single point, 2 runs (spin-polarised, cell with vacuum): 23 min (40 atoms, 6 k-points) and 2.5 h (30 atoms, 16 k-points) on 16 vCPUs (AMD EPYC).", "r²SCAN+U single point (50 atoms, 16 k-points, spin-polarised, cell with vacuum): 5.8 min on 16 vCPUs (AMD EPYC).", "r²SCAN+U single point (50 atoms, 110 k-points, spin-polarised, cell with vacuum): 21 min on 32 vCPUs (AMD EPYC).", "HSE06 single point, unfinished (60 atoms, 12 k-points, spin-polarised, cell with vacuum): 6.6 h on 16 vCPUs (AMD EPYC).", "Together these used 209 vCPU-hours.", "These runs were for 5 cuts of its faces together."]}}